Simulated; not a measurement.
{"formula": "Ca2I3Br", "space_group": "P-3m1", "property": "band gap", "method": {"name": "HSE06, without phonons or spin–orbit coupling, but for the values that name the coupling", "program": "dft"}, "notes": ["The change that spin–orbit coupling makes to the gap is from HSE06 made self-consistent with it."], "values": {"band_gap_eV": 4.81, "gap_type": "direct", "valence_top_at": "Γ", "conduction_bottom_at": "Γ", "least_direct_gap_eV": 4.81, "band_gap_with_spin_orbit_eV": 4.52, "least_direct_gap_with_spin_orbit_eV": 4.52}, "structure": {"cell": {"a": 8.8, "c": 6.911}, "sites": [["Ca", "1a", 0, 0, 0], ["Ca", "3e", 0.5, 0, 0], ["I", "6i", 0.1666, 0.8334, 0.2616], ["Br", "2d", "1/3", "2/3", 0.7886]], "relaxed_in": "r²SCAN+rVV10", "starting_structure": "a calculated one from the Alexandria database"}, "ground_state": {"method": "r²SCAN+rVV10", "program": "dft", "energy_above_hull_meV_per_atom": 7, "band_gap_eV": 4.13, "band_gap_with_spin_orbit_eV": 3.86, "magnetic_order": "none"}, "notes_on_the_results": {"on_the_method": {"known_error": "In our tests on ten ionic halides to which it gave 4 to 6 eV, HSE06 was 1.1 to 2.6 eV narrower than the measured band gap."}}, "run_times": {"this_property": ["HSE06 single point with band energies (12 atoms, 18 k-points, bands at 2 k-points): 22 s on 16 vCPUs (Intel Xeon).", "HSE06 single point (12 atoms, 9 k-points): 5 s on 16 vCPUs (AMD EPYC).", "HSE06+SOC single point (12 atoms, 9 k-points): 45 s on 16 vCPUs (Intel Xeon).", "Together these used 19 vCPU-minutes."]}}